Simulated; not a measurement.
{"formula": "Cs4RbF6", "space_group": "R-3c", "property": "orbital make-up of the electronic states", "method": {"name": "r²SCAN, with Löwdin's projections of the states", "program": "our DFT code", "known_error": "In our tests on 61 crystals, our DFT code and VASP agreed within 0.05 eV on a centre and 1 point on a share nine times in ten, but another choice of orbitals often changes a share by 10 to 60% of itself, and typically moves a centre by 0.1 eV, or by 0.3 for an early metal's d and 0.7 for a metal's p."}, "notes": ["Our DFT code projects the states on free atoms' orbitals, made orthogonal by Löwdin's method, and our own script averages over energy, so counts and shares are approximate.", "A shell's centre is the mean energy of the middle 80% of its filled states, over all its element's atoms, and its marks are the means around their 10% and 90% points. Its count includes its share of the bonds, so a formally empty shell has one too.", "What a shell has below the lowest energy that is counted, as in the 2s bands of N, O and F, is left out, so its count can be short.", "Energies are from the valence-band top, and states are counted down to −12 eV, or −17 for Cs 5p and Rb 4p. A shell may have gaps between its marks, so its centre is a mean and needn't be a level. Weight in a distant band can pull a mark far out, and the centre too.", "The shares of the highest filled and the lowest empty state are means over any states that are degenerate with them. Those within 0.3 eV can differ, since a flatter band nearby can outweigh that state.", "The rest of the states lies in shells that aren't named, such as most elements' outer s, or in no orbital, as between the atoms. Most metals' empty p shells aren't projected on, so their neighbours' counts and shares take in part of that weight.", "The empty d shell of Cs isn't projected on, so the other atoms' shares take in part of that weight.", "These states are calculated without spin–orbit coupling, which would split Cs 5p and Rb 4p.", "The remaining notes are on the crystal's structure and ground state.", "By the formula's charges, its anions' p bands have holes, which r²SCAN tends to spread too far. A real crystal would probably trap those, on single anions or between two, and so have a wider gap.", "r²SCAN can choose the wrong magnetic order, or give one to a crystal that really has none."], "caution": "The crystal's structure or ground state is in some doubt; see the notes after the results.", "structure": {"cell": {"a": 11.552, "c": 14.417}, "sites": [["Cs", "6a", 0, 0, 0.25], ["Cs", "18e", 0.3722, 0, 0.25], ["Rb", "6b", 0, 0, 0], ["F", "36f", 0.0221, 0.1928, 0.3846]], "relaxed_in": "r²SCAN", "starting_structure": "a calculated one from the Alexandria database"}, "values": {"filled_shells": {"Cs 5p": {"electrons_per_atom": 5.9, "centre_eV": -4.99, "lower_mark_eV": -5.4, "upper_mark_eV": -4.4}, "Rb 4p": {"electrons_per_atom": 6.0, "centre_eV": -7.3, "lower_mark_eV": -7.4, "upper_mark_eV": -6.5}, "F 2p": {"electrons_per_atom": 5.7, "centre_eV": -0.57, "lower_mark_eV": -1.2, "upper_mark_eV": -0.2}}, "shares_within_0.3_eV_of_the_valence_band_top_percent": {"F 2p": 94, "the rest": 6}, "shares_within_0.3_eV_of_the_conduction_band_bottom_percent": {"F 2p": 91, "the rest": 9}, "shares_of_the_highest_filled_state_percent": {"F 2p": 94, "the rest": 6}, "shares_of_the_lowest_empty_state_percent": {"F 2p": 90, "the rest": 10}, "other_spins_edge_below_the_valence_band_top_eV": 0.29, "other_spins_edge_above_the_conduction_band_bottom_eV": 6.67, "top_and_bottom_have_opposite_spins": false}, "ground_state": {"method": "r²SCAN", "program": "our DFT code", "energy_above_hull_meV_per_atom": 54, "magnetic_order": "ferromagnetic", "kind_of_order_is_decided_in_this_method": false}, "notes_on_the_results": {"notes": ["The highest energy at which Cs 5p holds most of the states is −4.63 eV, and the next band begins 3.30 eV above that. The highest energy at which Rb 4p holds most of the states is −7.23 eV, and the next band begins 1.75 eV above that.", "The remaining notes are on the crystal's structure and ground state.", "The magnetic order is undecided, since the lowest states are too close to rank with confidence."]}, "run_times": {"this_property": ["Our DFT code, r²SCAN single point with density of states (22 atoms, 5×5×5 k-mesh, 7×7×7 k-mesh for the density of states, spin-polarised): 36 s on 16 vCPUs (AMD EPYC)."]}}